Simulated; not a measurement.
{"formula": "Tl2CaPbO6", "space_group": "R3", "property": "refractive index and optical absorption", "method": {"name": "r²SCAN by independent particles, moved to HSE06's gap, without excitons, local fields, phonons or spin–orbit coupling", "program": "dft", "known_error": "In our tests on 54 crystals with direct gaps over 1.2 eV, it missed the refractive index measured below the gap by 3% on average, while Abbe numbers were about a quarter too high, and absorption near the edge was often only half the measured."}, "notes": ["The onsets share the error of HSE06's gap. In our tests on 150 semiconductors to which it gave 1 to 4 eV, HSE06 missed the measured gap by 0.3 eV on average, and was up to about 1 eV too narrow in ionic ones."], "caution": "Some of these results are doubtful; see the notes after them.", "structure": {"cell": {"a": 5.753, "c": 15.095}, "sites": [["Tl", "3a", 0, 0, 0], ["Tl", "3a", 0, 0, 0.4991], ["Ca", "3a", 0, 0, 0.22], ["Pb", "3a", 0, 0, 0.7141], ["O", "9b", 0.0058, 0.7177, 0.6152], ["O", "9b", 0.0357, 0.3542, 0.7777]], "relaxed_in": "r²SCAN", "starting_structure": "a calculated one from the Alexandria database"}, "values": {"refractive_index_at_long_wavelengths": 2.35, "electronic_permittivity": 5.51, "refractive_index_at_589_nm": 2.7, "refractive_index_at_589_nm_by_polarisation": {"across c": 2.75, "along c": 2.6}, "birefringence_at_long_wavelengths": 0.083, "birefringence_at_589_nm": 0.146, "abbe_number": null, "onset_of_direct_absorption_at_1_per_μm_eV": 1.81, "onset_above_band_gap_eV": 0.49, "onset_of_direct_absorption_at_10_per_μm_eV": 2.43, "direct_absorption_at_589_nm_per_μm": 5.8, "efficiency_of_an_ideal_solar_cell_0.5_μm_thick_by_direct_absorption_percent": 20.4}, "ground_state": {"method": "r²SCAN", "program": "dft", "energy_above_hull_meV_per_atom": 18, "magnetic_order": "none"}, "notes_on_the_results": {"notes": ["Every transition is moved up by 0.69 eV, which makes the least direct gap 1.32 eV, as in HSE06. That is also its band gap.", "The transition across r²SCAN's least direct gap, at Γ, is weak: its Kane energy 2|p|²/m is 0.03 eV, as a mean over polarisations (0.04 across c and 0.00 along c). That is summed over the 2 transitions within about 0.03 eV of the lowest. The first transition at that point whose mean Kane energy is 1 eV or more lies 0.55 eV higher.", "Direct absorption that is under 1 per μm, but can still matter in a thick piece, begins at the least direct gap of 1.32 eV.", "The polarisations' onsets lie close together: their spread, from where one reaches 1 per μm to where all do, is 0.03 eV.", "Up to 8 eV, the mean ε₂, smoothed by 0.1 eV, has peaks of 5.2 at 4.9 eV and 3.1 at 7.0 eV.", "Light of 589 nm lies above the direct gap, so the index there is the real part of a complex one, which we haven't tested and which can change fast with the wavelength. The mean index doesn't rise from 656 nm to 486, where it is 2.67 and 2.57, so it has no Abbe number.", "Sunlight (AM1.5G) offers 35.5 mA/cm² above the band gap of 1.32 eV, of which a film 500 nm thick on a mirror, with no reflection at its front, absorbs 22.0. With only the radiative loss of a perfect absorber with that gap, a film's efficiency would be 20.4%. That is as uncertain as the absorption near the edge.", "The shift exceeds the gap that it corrects, so the strength of the absorption near the edge is uncertain. If p, d or f levels of Tl and Pb form a band edge, spin–orbit coupling mixes them, which can brighten a weak or forbidden transition, though not one that parity forbids.", "The remaining notes are on the crystal's structure and ground state.", "At its size, the gap in r²SCAN is typically 20 to 40% too narrow, by our tests, and can be under half the real one."]}, "run_times": {"this_property": ["HSE06 single point with band energies (10 atoms, 100 k-points, bands at 4 k-points): 55 s on 16 vCPUs (Intel Xeon).", "r²SCAN single point with independent-particle optics (10 atoms, 6×6×6 k-mesh, 80 bands, k·p interpolation between the k-points): 74 s on 4 vCPUs (Intel Xeon).", "r²SCAN single point with independent-particle optics (10 atoms, 6×6×6 k-mesh, 1 k-point for the optics, 19 empty bands): 34 s on 4 vCPUs (Intel Xeon).", "Together these used 22 vCPU-minutes."]}}